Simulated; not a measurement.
{"formula": "Rb2CaPbF6", "space_group": "Fm-3m", "property": "Bader charges", "method": {"name": "r²SCAN, with Bader's analysis of the density", "program": "our DFT code", "known_error": "In our tests on over 100 crystals, our DFT code's and VASP's mean charges of an element differed by 0.01 e in the median, and by about 0.3 e at most, in perchlorates, where our DFT code's match a calculation with all the electrons."}, "notes": ["A Bader charge is not an oxidation state: in a salt it's usually smaller, and in an alloy it also counts how the atoms share the space.", "Our own script averages the atoms' charges, and gives any maximum of the density on a bond between two like atoms of a non-metal or metalloid to those atoms.", "The values leave out spin–orbit coupling.", "The remaining notes are on the crystal's structure and ground state.", "Without spin–orbit coupling, the gap in r²SCAN of a halide of Tl or Pb is typically about 10% too narrow.", "With spin–orbit coupling a gap in r²SCAN is usually too narrow, so it needn't be nearer the real one than the gap without."], "values": {"mean_charges_e": {"Rb": 0.91, "Ca": 1.66, "Pb": 1.58, "F": -0.84}, "mean_basin_volumes_Å3": {"Rb": 28.6, "Ca": 11.2, "Pb": 20.7, "F": 18.1}}, "structure": {"cell": {"a": 9.245}, "sites": [["Rb", "8c", 0.25, 0.25, 0.25], ["Ca", "4a", 0, 0, 0], ["Pb", "4b", 0.5, 0.5, 0.5], ["F", "24e", 0.2401, 0, 0]], "relaxed_in": "r²SCAN", "starting_structure": "a calculated one from the Alexandria database"}, "ground_state": {"method": "r²SCAN", "program": "our DFT code", "energy_above_hull_meV_per_atom": 37, "magnetic_order": "none"}, "run_times": {"this_property": ["Our DFT code, r²SCAN single point with Bader charges (10 atoms, 6×6×6 k-mesh): 4 s on 4 vCPUs (AMD EPYC)."]}}